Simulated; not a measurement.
{"material": "Zn0.67Mg0.33O with S on 4.17% of the anion sites, stress-free", "series": ["Zn0.67Mg0.33O with n S on anion sites, in a cell of 48 formula units, stress-free: the number n changes"], "method": "Plane-wave PAW DFT in our DFT code, with static nuclei, in a neutral periodic cell of 48 formula units, Zn32Mg16O46S2. Structures were searched with the learned potential PET-MAD, which also proposed the steps, and relaxed on r²SCAN+rVV10's forces at the k-point (¼, ¼, ¼). Values in r²SCAN, PBEsol and LDA are each relaxed again in that functional, on its own lattice, and HSE06's are single points on the r²SCAN+rVV10 structures. Energies, gaps and charges are taken on four k-points that include Γ, after a search for lower electronic states, which also tries spin in the main method, and in the others if the gap is narrow. A gap is between the last filled and the first empty level there, a defect's included. The smooth cutoff is centred at 570 eV, or 510 eV in HSE06. The cell's size and c/a are free, and it keeps its hexagonal or cubic shape. The cations are in one fixed quasi-random arrangement. Coordinations are Hoppe's effective ones, with their weighted bond lengths. PET-MAD tried each compensating vacancy or guest anion on each site in turn, separately in each stress-free phase. The layered structure is the wurtzite's own cell, relaxed with each column's mean buckling held at zero, so it needn't be a minimum. Rock salt and zinc blende have a quasi-random arrangement of their own. Two cells' levels are lined up by the mean electrostatic potential at their O atoms. There is no vibrational, surface or interface energy.", "known_errors": ["The checks against measurements give mean differences, for r²SCAN+rVV10 unless another method is named. Our marks were set beforehand. A value's is in brackets, and changes between compositions or stresses have to be within 50% of their size, with 80% going the right way.", "The lattice constant a, against AlScN and GaScN films: 0.8% off on 13 values (mark 1%); the changes are 31% off; 9 of 9 go the right way. This met our marks.", "The ratio c/a, against AlScN, AlBN, GaScN and ZnMgO films: 0.9% off on 20 values (mark 1.5%); the changes are 33% off; 12 of 12 go the right way. This met our marks.", "The HSE06 gap, against AlScN, AlBN, AlYN and ZnMgO films: 12% off on 13 values (mark 10%); the changes are 39% off; 7 of 8 go the right way. This missed our marks.", "The dopant's share past which rock salt is lower than wurtzite, against where it first appears in films: 33% off on 4 values (mark 25%). This missed our marks. It's 49% against 35 to 40% in AlScN, 37% against 58% in ZnMgO, and 19% against 30% in AlCrN.", "Other dopants weren't checked, nor the effects of vacancies or strain.", "VASP's r²SCAN+rVV10 differs by 1% on 7 energies (of 339 meV per formula unit on average).", "In undoped crystals, on 33 energies (of 350 meV per formula unit on average), the differences from the RPA are 3% for r²SCAN+rVV10, 5% for r²SCAN, 9% for PBEsol, 6% for LDA and 4% for HSE06.", "A doped cell's stress-free phases are searched twice, the second time harder. So a lower form may remain.", "Another quasi-random arrangement of the dopants changed 36 energies between phases by 5% on average, and 27 meV per formula unit at most."], "energy_over_the_wurtzite_phase_meV_per_formula_unit": {"layered hexagonal (held flat)": {"r²SCAN+rVV10": 68.8, "r²SCAN": 78.9, "PBEsol": 77.6, "LDA": 74.6, "HSE06": 91.0, "methods_agree_on_the_sign": "yes"}, "rock salt": {"r²SCAN+rVV10": 64.0, "r²SCAN": 111.9, "PBEsol": 111.4, "LDA": 92.6, "HSE06": 161.4, "methods_agree_on_the_sign": "yes"}, "zinc blende": {"r²SCAN+rVV10": 25.2, "r²SCAN": 25.6, "PBEsol": 21.7, "LDA": 20.8, "HSE06": 30.0, "methods_agree_on_the_sign": "yes"}}, "lowest_of_these": {"r²SCAN+rVV10": "wurtzite", "r²SCAN": "wurtzite", "PBEsol": "wurtzite", "LDA": "wurtzite", "HSE06": "wurtzite"}, "changes": {"from": "ZnO with Mg on 33.3% of the cation sites, stress-free", "the layered hexagonal (held flat) phase's energy over the wurtzite phase's, in meV per formula unit": {"r²SCAN+rVV10": 26.6, "r²SCAN": 25.2, "PBEsol": 22.3, "LDA": 24.7, "HSE06": 23.6, "methods_agree_on_the_sign": "yes"}, "the rock salt phase's energy over the wurtzite phase's, in meV per formula unit": {"r²SCAN+rVV10": 48.5, "r²SCAN": 46.9, "PBEsol": 38.5, "LDA": 41.8, "HSE06": 44.8, "methods_agree_on_the_sign": "yes"}, "the zinc blende phase's energy over the wurtzite phase's, in meV per formula unit": {"r²SCAN+rVV10": -3.2, "r²SCAN": -3.2, "PBEsol": -2.9, "LDA": -3.0, "HSE06": -3.6, "methods_agree_on_the_sign": "yes"}, "the wurtzite phase's gap, in eV": {"r²SCAN+rVV10": -0.06, "r²SCAN": -0.07, "PBEsol": -0.06, "LDA": -0.08, "HSE06": -0.22, "methods_agree_on_the_sign": "yes"}, "the wurtzite phase's last filled and first empty levels, in eV": {"HSE06": [0.27, 0.05]}}, "phases": {"wurtzite": {"search": "PET-MAD relaxed 171 starts, of which 171 kept this phase, and r²SCAN+rVV10 refined 18.", "r²SCAN+rVV10": {"a_A": 3.262, "c_A": 5.194, "c_over_a": 1.592, "mean_u": 0.3832, "least_and_most_buckling_of_a_column_A": [0.46, 0.63], "volume_per_cation_site_A3": 23.93, "by_element": {"Zn": {"coordination": 3.9, "bond_A": 1.981, "bader_charge_e": 1.26}, "Mg": {"coordination": 4.0, "bond_A": 1.968, "bader_charge_e": 1.74}, "O": {"coordination": 4.0, "bond_A": 1.972, "bader_charge_e": -1.43}, "S": {"coordination": 4.0, "bond_A": 2.252, "bader_charge_e": -1.02}}}, "r²SCAN": {"a_A": 3.27, "c_A": 5.212}, "PBEsol": {"a_A": 3.267, "c_A": 5.214}, "LDA": {"a_A": 3.227, "c_A": 5.153}, "gap_eV": {"r²SCAN+rVV10": 1.97, "r²SCAN": 2.0, "PBEsol": 1.42, "LDA": 1.51, "HSE06": 3.12}, "lowest_sites_found": [{"what": "S", "bonded_sites": ["Zn", "Zn", "Zn", "Zn"]}, {"what": "S", "bonded_sites": ["Zn", "Zn", "Zn", "Zn"]}]}, "layered hexagonal (held flat)": {"r²SCAN+rVV10": {"a_A": 3.455, "c_A": 4.418, "c_over_a": 1.279, "mean_u": 0.5, "least_and_most_buckling_of_a_column_A": [0.0, 0.0], "volume_per_cation_site_A3": 22.84, "by_element": {"Zn": {"coordination": 4.3, "bond_A": 2.035, "bader_charge_e": 1.28}, "Mg": {"coordination": 4.7, "bond_A": 2.032, "bader_charge_e": 1.74}, "O": {"coordination": 4.5, "bond_A": 2.03, "bader_charge_e": -1.45}, "S": {"coordination": 4.9, "bond_A": 2.278, "bader_charge_e": -1.06}}}, "r²SCAN": {"a_A": 3.462, "c_A": 4.439}, "PBEsol": {"a_A": 3.459, "c_A": 4.447}, "LDA": {"a_A": 3.42, "c_A": 4.381}, "gap_eV": {"r²SCAN+rVV10": 1.78, "r²SCAN": 1.83, "PBEsol": 1.25, "LDA": 1.34, "HSE06": 2.9}, "last_filled_and_first_empty_levels'_shifts_from_the_wurtzite_phase_eV": {"HSE06": [0.32, 0.1]}}, "rock salt": {"search": "PET-MAD relaxed 171 starts, of which 171 kept this phase, and r²SCAN+rVV10 refined 18.", "r²SCAN+rVV10": {"a_A": 4.276, "volume_per_cation_site_A3": 19.55, "by_element": {"Zn": {"coordination": 5.8, "bond_A": 2.139, "bader_charge_e": 1.3}, "Mg": {"coordination": 6.0, "bond_A": 2.111, "bader_charge_e": 1.75}, "O": {"coordination": 5.9, "bond_A": 2.124, "bader_charge_e": -1.47}, "S": {"coordination": 6.0, "bond_A": 2.305, "bader_charge_e": -1.04}}}, "r²SCAN": {"a_A": 4.288}, "PBEsol": {"a_A": 4.288}, "LDA": {"a_A": 4.235}, "gap_eV": {"r²SCAN+rVV10": 2.22, "r²SCAN": 2.21, "PBEsol": 1.49, "LDA": 1.7, "HSE06": 3.27}, "last_filled_and_first_empty_levels'_shifts_from_the_wurtzite_phase_eV": {"HSE06": [0.41, 0.56]}, "lowest_sites_found": [{"what": "S", "bonded_sites": ["Zn", "Zn", "Zn", "Zn", "Zn", "Zn"]}, {"what": "S", "bonded_sites": ["Zn", "Zn", "Zn", "Zn", "Zn", "Zn"]}]}, "zinc blende": {"search": "PET-MAD relaxed 171 starts, of which 171 kept this phase, and r²SCAN+rVV10 refined 17.", "r²SCAN+rVV10": {"a_A": 4.574, "volume_per_cation_site_A3": 23.92, "by_element": {"Zn": {"coordination": 3.9, "bond_A": 1.98, "bader_charge_e": 1.25}, "Mg": {"coordination": 4.0, "bond_A": 1.966, "bader_charge_e": 1.73}, "O": {"coordination": 4.0, "bond_A": 1.971, "bader_charge_e": -1.43}, "S": {"coordination": 4.0, "bond_A": 2.254, "bader_charge_e": -1.01}}}, "r²SCAN": {"a_A": 4.586}, "PBEsol": {"a_A": 4.585}, "LDA": {"a_A": 4.529}, "gap_eV": {"r²SCAN+rVV10": 1.85, "r²SCAN": 1.89, "PBEsol": 1.31, "LDA": 1.4, "HSE06": 2.97}, "last_filled_and_first_empty_levels'_shifts_from_the_wurtzite_phase_eV": {"HSE06": [0.03, -0.12]}, "lowest_sites_found": [{"what": "S", "bonded_sites": ["Zn", "Zn", "Zn", "Zn"]}, {"what": "S", "bonded_sites": ["Zn", "Zn", "Zn", "Zn"]}]}}, "r²SCAN+rVV10_structure_of_the_wurtzite_phase": {"cell_A": [[9.785, 0.0, 0.0], [0.0, 11.299, 0.0], [0.0, 0.0, 10.388]], "fractional_positions": {"Zn": "0.0016 0.0014 0.9907; 0.1703 0.2447 0.0025; 0.0010 0.1642 0.2508; 0.0203 0.0128 0.5090; 0.1708 0.2571 0.5008; 0.0006 0.1741 0.7498; 0.1891 0.4067 0.7628; 0.9973 0.6677 0.2413; 0.1648 0.9185 0.2514; 0.0010 0.4927 0.4717; 0.0046 0.6868 0.7604; 0.1711 0.9200 0.7529; 0.3344 0.1664 0.2542; 0.5004 0.4168 0.2532; 0.4969 0.2537 0.5026; 0.3389 0.5038 0.0044; 0.4985 0.7499 0.0027; 0.5028 0.9172 0.2504; 0.5014 0.7486 0.4999; 0.4960 0.9105 0.7535; 0.8315 0.2448 0.0036; 0.6649 0.1635 0.2516; 0.6466 0.0093 0.5106; 0.8319 0.2497 0.4984; 0.6619 0.1679 0.7530; 0.8123 0.4054 0.7631; 0.6604 0.5010 0.0038; 0.8333 0.9168 0.2239; 0.6686 0.4936 0.5003; 0.8348 0.7260 0.5110; 0.6640 0.6639 0.7511; 0.8332 0.9227 0.7453", "Mg": "0.1693 0.4155 0.2392; 0.0004 0.4997 0.9940; 0.1680 0.7524 0.0042; 0.1626 0.7517 0.4973; 0.3331 0.0003 0.0039; 0.4986 0.2520 0.0030; 0.3340 0.0001 0.4997; 0.3367 0.1622 0.7516; 0.4988 0.4169 0.7507; 0.3346 0.6695 0.2536; 0.3318 0.5019 0.4999; 0.3315 0.6664 0.7498; 0.6648 0.0008 0.9909; 0.8310 0.4141 0.2395; 0.8316 0.7503 0.9912; 0.6680 0.6677 0.2507", "O": "0.0036 0.0016 0.1818; 0.1680 0.2471 0.1922; 0.0047 0.1744 0.4426; 0.1741 0.4164 0.4286; 0.0047 0.0052 0.6988; 0.1738 0.2459 0.6924; 0.0004 0.1700 0.9401; 0.1727 0.4143 0.9524; 0.9997 0.4978 0.1864; 0.1687 0.7513 0.1935; 0.0020 0.6626 0.4327; 0.1716 0.9183 0.4418; 0.1703 0.7564 0.6890; 0.0026 0.6701 0.9484; 0.1698 0.9168 0.9429; 0.3342 0.0003 0.1937; 0.4995 0.2508 0.1926; 0.3338 0.1663 0.4450; 0.4972 0.4180 0.4440; 0.3364 0.9996 0.6896; 0.4973 0.2515 0.6945; 0.3368 0.1645 0.9414; 0.4986 0.4160 0.9402; 0.3359 0.5037 0.1943; 0.5011 0.7500 0.1941; 0.3308 0.6680 0.4438; 0.4952 0.9155 0.4416; 0.3383 0.5010 0.6906; 0.4989 0.7471 0.6913; 0.3313 0.6683 0.9409; 0.4970 0.9158 0.9435; 0.6629 0.0017 0.1804; 0.8328 0.2453 0.1934; 0.6610 0.1708 0.4426; 0.8294 0.4123 0.4292; 0.6593 0.0013 0.7006; 0.8281 0.2452 0.6902; 0.6631 0.1685 0.9429; 0.8282 0.4141 0.9524; 0.6648 0.5014 0.1932; 0.8304 0.7473 0.1797; 0.6648 0.6595 0.4417; 0.6616 0.4981 0.6917; 0.8301 0.7523 0.7007; 0.6637 0.6659 0.9418; 0.8327 0.9181 0.9389", "S": "0.9999 0.4979 0.6908; 0.8340 0.9157 0.4415"}}, "run_times": ["one phase's search with PET-MAD, and its r²SCAN+rVV10 relaxations in our DFT code, 6 runs (96 atoms): 350 to 1,889 s each on 8 vCPUs (AMD EPYC 9755, Intel Xeon).", "one route's r²SCAN+rVV10 relaxations and elastic bands in our DFT code, with starts and steps from PET-MAD (96 atoms): 649 s on 8 vCPUs (AMD EPYC 9755).", "r²SCAN+rVV10 single points in our DFT code, with a search for lower electronic states and Bader charges (96 atoms): 741 s on 8 vCPUs (AMD EPYC 9755).", "the phases, bands and saddle relaxed again in r²SCAN, in our DFT code, with steps from PET-MAD (96 atoms): 574 s on 8 vCPUs (AMD EPYC 9755).", "r²SCAN single points in our DFT code, with a search for lower electronic states (96 atoms): 198 s on 8 vCPUs (AMD EPYC 9755).", "the phases, bands and saddle relaxed again in PBEsol, in our DFT code, with steps from PET-MAD (96 atoms): 436 s on 8 vCPUs (AMD EPYC 9755).", "PBEsol single points in our DFT code, with a search for lower electronic states (96 atoms): 107 s on 8 vCPUs (AMD EPYC 9755).", "the phases, bands and saddle relaxed again in LDA, in our DFT code, with steps from PET-MAD (96 atoms): 501 s on 8 vCPUs (AMD EPYC 9755).", "LDA single points in our DFT code, with a search for lower electronic states (96 atoms): 149 s on 8 vCPUs (AMD EPYC 9755).", "HSE06 single points in our DFT code, with a search for lower electronic states (96 atoms): 43 s on one H100."]}